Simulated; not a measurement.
{"formula": "PbSe", "space_group": "Fm-3m", "property": "a dopant's or impurity's charge states, levels and formation energy", "of": {"defect": "interstitial Ti"}, "series": ["Guests between the atoms in PbSe (Fm-3m)", "Ti between the atoms in different crystals"], "results": {"r²SCAN+rVV10": {"method": {"name": "r²SCAN+rVV10 supercell at one k-point, searched from several starting structures in PBEsol, corrected for its size, and set against HSE06's band edges, with the energies of the states that are stable or nearly so from a larger supercell of 128 atoms at four k-points", "program": "VASP 6.6.1 for the supercells and the alignment of the band edges, and our DFT code for the host's permittivities, gap in HSE06 and competing phases, with our own scripts for the search, the relaxations and the size correction", "known_error": "As it's run here, against 10 measured levels of interstitials (all in Si or Ge), this method was 0.08 eV off on average, or 7% of the gap (18% at worst), where guessing mid-gap is 27% off. Any that it didn't find in the gap (2) count as at its edge. That passed our mark. For impurities of all sorts it missed our pass mark in Ge, since it lacked over a fifth of the levels and it often mistook the change from one guest to another: 29 levels were 24% of the gap off on average, and mostly too high. The tests of the method as it's run here weren't blind: the calculation, and our rules for which values count, were refined after results on those cases had been seen, though nothing was fitted to them. Formation energies were checked only for 8 interstitial 3d metals in Si, and were 0.43 eV (16%) from measured ones on average, and mostly too low.", "formation_energies": "They are VASP's, all lowered by 0.06 eV, which is our DFT code's difference from it on single points at a charge of +4, each with its own elements. That is because VASP's PAW files here are lighter."}, "values": {"host_band_gap_in_HSE06_eV": 0.72, "stable_charges": [4, 3, 2, 1], "further_charges_may_be_stable": true, "transition_levels": [{"charges": "+4/+3", "above_valence_band_eV": 0.54, "below_conduction_band_eV": 0.18}, {"charges": "+3/+2", "above_valence_band_eV": 0.71, "below_conduction_band_eV": 0.01}, {"charges": "+2/+1", "above_valence_band_eV": null, "below_conduction_band_eV": null}], "formation_energy_with_fermi_level_at_valence_band_top_eV": {"+4": -0.22, "+3": 0.32, "+2": 1.03, "+1": null}, "formation_energy_with_fermi_level_in_mid_gap_eV": 1.22, "growth_for_these_energies": {"favours_the_defect": "most", "chemical_potentials_from_elements_at_0_K_eV": {"Ti": -1.45}, "in_equilibrium_with": ["elemental Pb", "solid Ti₂Se₃ from the Materials Project"]}, "unpaired_electrons": {"+4": 0, "+3": 1, "+2": 2}, "capture_of_a_carrier": {"check_of_the_relaxation_energy": {"method": "r²SCAN+rVV10 in VASP, on its own structures, corrected for each cell's size", "in_the_first_supercell_at_one_k_point_eV": 0.24, "in_128_atoms_with_four_k_points_eV": 0.23}, "charge_before": 3, "captures": "hole", "zero_phonon_line_eV": 0.54, "relaxation_energy_eV": 0.24, "mean_phonon_energy_meV": 18, "huang_rhys_factor": 13.3, "classical_barrier_to_nonradiative_capture_eV": 0.09, "emission_peak_if_radiative_eV": 0.3, "emission_width_at_300_K_eV": 0.27}}, "bader_charges": {"method": "Bader's partition of r²SCAN+rVV10's density in our DFT code, on VASP's structures and spins, in units of e. They are usually much smaller than formal charges.", "by_the_cell's_charge": {"+4": {"guest": 1.62, "nearest_neighbours": [{"element": "Se", "count": 4, "mean_charge": -0.92, "in_the_perfect_crystal": -0.96}]}, "+3": {"guest": 1.47, "nearest_neighbours": [{"element": "Se", "count": 4, "mean_charge": -0.98, "in_the_perfect_crystal": -0.96}]}, "+2": {"guest": 1.41, "nearest_neighbours": [{"element": "Pb", "count": 1, "mean_charge": 0.79, "in_the_perfect_crystal": 0.96}, {"element": "Se", "count": 4, "mean_charge": -1.0, "in_the_perfect_crystal": -0.96}]}}}, "second_code": {"method": "Our DFT code repeated the stable states in r²SCAN+rVV10 as single points on VASP's structures and spins, with its own PAW files and its own energies of the elements. It then searched each for a lower electronic state, with the spin free and the atoms held. The structures, the band edges, any change in a larger supercell and any hydrogen-like estimate are taken from the first calculation, so those aren't checked.", "levels_above_valence_band": {"(+4/+3)": {"VASP_eV": 0.54, "dft_eV": 0.51, "difference_as_percent_of_the_gap": -3.1}, "(+3/+2)": {"VASP_eV": 0.71, "dft_eV": 0.72, "difference_as_percent_of_the_gap": 1.9}}, "formation_energy_from_the_elements_in_mid_gap": {"VASP_eV": -0.17, "dft_eV": -0.22, "difference_as_percent": -33.3}, "search_by_charge": {"+4": "It found no state more than 0.05 eV lower.", "+3": "It found no state more than 0.05 eV lower.", "+2": "It found no state more than 0.05 eV lower."}}, "g0w0": {"method": "Our DFT code ran G₀W₀ from r²SCAN, without spin–orbit coupling, on the host's own cell, with a k-mesh of 4×4×4, and on the defect's closed shells, with the supercell's 54 sites and one k-point. A closed shell's quasiparticle gives the level with the atoms held, and our own code corrects that for the cell's size, taking its charge as a point. VASP's energy of the relaxation that follows is added where an electron leaves, and subtracted where one arrives. A level that takes several electrons at once is the mean of its steps. These levels weren't converged in the cell's size or checked against measurements, and a d or f level can depend strongly on the functional from which G₀W₀ starts.", "host's_gap_eV": 0.86, "levels": {"(+4/+3)": {"r²SCAN+rVV10's_level_as_percent_of_HSE06's_gap": 74, "G₀W₀'s_level_above_its_valence_band_eV": 0.69, "as_percent_of_its_gap": 81, "steps": [{"from_charge": 4, "to_charge": 3, "G₀W₀'s_level_with_the_atoms_held_eV": 0.92, "r²SCAN+rVV10's_relaxation_energy_eV": 0.24, "change_in_a_larger_supercell_eV": 0.02}]}}}}, "HSE06": {"method": {"name": "HSE06 supercell at one k-point, with the atoms relaxed from where r²SCAN+rVV10 left them after a search in PBEsol, and corrected for its size, with r²SCAN+rVV10's changes of energy in a larger supercell of 128 atoms at four k-points", "program": "Our DFT code, after the semilocal runs in VASP 6.6.1, with our own scripts for the search, the relaxations and the size correction", "known_error": "As it's run here, against 9 measured levels of interstitials (all in Si or Ge), this method was 0.13 eV off on average, or 12% of the gap (28% at worst), where guessing mid-gap is 26% off. Any that it didn't find in the gap (2) count as at its edge. That missed our pass mark, since it lacked over a fifth of the levels. It gave no value for 1 more. For impurities of all sorts it missed our pass mark in Ge, since it lacked over a fifth of the levels and it often mistook the change from one guest to another: 30 levels were 24% of the gap off on average, and mostly too high. The tests of the method as it's run here weren't blind: the calculation, and our rules for which values count, were refined after results on those cases had been seen, though nothing was fitted to them."}, "values": {"host_band_gap_eV": 0.72, "stable_charges": null, "transition_levels": [{"charges": "+4/+3", "above_valence_band_eV": 0.27, "below_conduction_band_eV": 0.45}, {"charges": "+3/+2", "above_valence_band_eV": 0.7, "below_conduction_band_eV": 0.02}, {"charges": "+2/+1", "above_valence_band_eV": null, "below_conduction_band_eV": null}, {"charges": "+1/0", "above_valence_band_eV": null, "below_conduction_band_eV": null}], "capture_of_a_carrier": {"check_of_the_relaxation_energy": {"method": "r²SCAN+rVV10 in VASP, on its own structures, corrected for each cell's size", "in_the_first_supercell_at_one_k_point_eV": 0.24, "in_128_atoms_with_four_k_points_eV": 0.28}, "charge_before": 4, "captures": "electron", "zero_phonon_line_eV": 0.45, "relaxation_energy_eV": 0.38, "mean_phonon_energy_meV": 20, "huang_rhys_factor": 19.0, "classical_barrier_to_nonradiative_capture_eV": 0.0, "emission_peak_if_radiative_eV": null, "emission_width_at_300_K_eV": null}}}, "DD-RSH-CAM": {"method": {"name": "DD-RSH-CAM supercell at one k-point, with the atoms relaxed from where r²SCAN+rVV10 left them after a search in PBEsol, and also from where the other hybrid did, and corrected for its size, with r²SCAN+rVV10's changes of energy in a larger supercell of 128 atoms at four k-points", "program": "Our DFT code, after the semilocal runs in VASP 6.6.1, with our own scripts for the search, the relaxations and the size correction", "known_error": "As it's run here, against 9 measured levels of interstitials (all in Si or Ge), this method was 0.23 eV off on average, or 20% of the gap (54% at worst), and mostly too high, where guessing mid-gap is 26% off. Any that it didn't find in the gap (2) count as at its edge. That missed our pass mark, since it lacked over a fifth of the levels. It gave no value for 1 more. For impurities of all sorts it missed our pass mark in Ge, since it lacked over a fifth of the levels and it often mistook the change from one guest to another: 30 levels were 23% of the gap off on average, and mostly too high. The tests of the method as it's run here weren't blind: the calculation, and our rules for which values count, were refined after results on those cases had been seen, though nothing was fitted to them."}, "values": {"host_band_gap_eV": 0.54, "stable_charges": null, "transition_levels": [{"charges": "+3/+2", "above_valence_band_eV": 0.49, "below_conduction_band_eV": 0.04}, {"charges": "+2/+1", "above_valence_band_eV": null, "below_conduction_band_eV": null}, {"charges": "+1/0", "above_valence_band_eV": null, "below_conduction_band_eV": null}]}}}, "agreement": "This defect has no settled list of stable charges in HSE06 or DD-RSH-CAM, so the functionals aren't compared on those, or on whether it has donor or acceptor levels. Of the levels that can be compared, (+4/+3) differs most: r²SCAN+rVV10 and HSE06 put it 75% and 38% of the way up their gaps, and differ by 37% of the gap. Levels that aren't settled in r²SCAN+rVV10, HSE06 and DD-RSH-CAM are left out of this comparison, and may differ more. These results aren't independent: the hybrids start from r²SCAN+rVV10's structures and spins, or from each other's, and try no other charge, and r²SCAN+rVV10 takes HSE06's band edges.", "formation_energy_from_the_elements_in_mid_gap": {"about": "The guest comes from its element at 0 K, and any atom that it replaces returns to its own, so no compound limits their chemical potentials. The Fermi level is in the middle of HSE06's gap, and each method has its own lowest charge there. The elements have r²SCAN's structures and magnetic orders in each method, but for weak moments and moves worth under 0.05 eV, and any change that r²SCAN found in a larger supercell is added in each. Unless it's noted otherwise, the r²SCAN and rev-vdW-DF2 values are VASP's, shifted by our DFT code's difference from it on single points in r²SCAN. The HSE06 value comes from the same code and supercells as its levels, with no dispersion forces. The rev-vdW-DF2 value comes from single points in VASP on r²SCAN's structures and spins, at each charge within 0.5 eV of the lowest in r²SCAN. HSE06's and rev-vdW-DF2's formation energies haven't been checked against measurements.", "r²SCAN+rVV10": {"program": "VASP, shifted towards our DFT code", "charge": 4, "energy_eV": -0.22}, "HSE06": {"no_value": "It isn't settled in this method."}, "rev-vdW-DF2": {"program": "VASP, shifted towards our DFT code", "charge": 4, "energy_eV": -0.04}, "agreement": {"on_the_sign": "too near zero to tell", "spread_eV": 0.18, "spread_as_percent_of_the_mean_size": 138}}, "explaining_quantities": {"about": "These are for the first supercell, and the charges that came out stable, except those whose energy is only an estimate. Each functional relaxes from the last one's structure, and stops once it's predicted to gain under 8 meV more (16 in r²SCAN, after its first step), so distances may be a few hundredths of an Å off its own minimum, or still the last one's. One k-point can split bonds that should be equal, by as much as 6% for a soft centre in a narrow gap, and so a splitting of that size doesn't show a real distortion. A guest's move off its site may be false too. Orbitals are Kohn–Sham ones at the supercell's one k-point, which misses the band edges, and count from that functional's own valence-band top with no correction for the cell's charge, so they aren't transition levels. The nearest atoms needn't all be bonded.", "host_band_edges_on_r²SCAN+rVV10's_structure_with_the_mean_potentials_aligned": {"r²SCAN+rVV10": {"valence_band_top_eV": 0.0, "conduction_band_bottom_eV": 0.57}, "HSE06": {"valence_band_top_eV": -0.12, "conduction_band_bottom_eV": 0.6}}, "host_static_permittivity_in_r²SCAN_principal_values": [215.4, 215.4, 215.4], "r²SCAN+rVV10": {"moments_and_shares": "within VASP's atomic spheres", "by_charge": {"+4": {"no_atom_moved_in_this_functional": true, "nearest_atoms_Å": {"Se": [2.44, 2.44, 2.46, 2.46]}, "largest_move_of_a_host_atom_Å": 0.49, "the_cell's_moment_μB": 0, "highest_filled_orbital": {"eV": -0.42, "percent_on_the_guest": 1}, "lowest_empty_orbital": {"eV": 0.68, "percent_on_the_guest": 60}}, "+3": {"nearest_atoms_Å": {"Se": [2.52, 2.52, 2.52, 2.54], "Pb": [3.08, 3.1, 3.1, 3.1]}, "largest_move_of_a_host_atom_Å": 0.45, "the_cell's_moment_μB": 1, "moment_on_the_guest_μB": 0.87, "highest_filled_orbital": {"eV": 0.32, "percent_on_the_guest": 77}, "lowest_empty_orbital": {"eV": 0.76, "percent_on_the_guest": 18}}, "+2": {"nearest_atoms_Å": {"Se": [2.46, 2.59, 2.64, 2.67], "Pb": [2.98, 3.02, 3.05]}, "largest_move_of_a_host_atom_Å": 0.47, "the_cell's_moment_μB": 2, "moment_on_the_guest_μB": 1.11, "highest_filled_orbital": {"eV": 0.52, "percent_on_the_guest": 37}, "lowest_empty_orbital": {"eV": 0.81, "percent_on_the_guest": 7}}}}, "HSE06": {"moments_and_shares": "Hirshfeld's and Voronoi's, in our DFT code", "by_charge": {"+4": {"is_settled": false, "nearest_atoms_Å": {"Se": [2.41, 2.41, 2.43, 2.43]}, "largest_move_of_a_host_atom_Å": 0.51, "the_cell's_moment_μB": 0, "highest_filled_orbital": {"eV": -0.45, "percent_on_the_guest": 1}, "lowest_empty_orbital": {"eV": 0.94, "percent_on_the_guest": 9}}, "+3": {"is_settled": false, "nearest_atoms_Å": {"Se": [2.51, 2.51, 2.53, 2.53], "Pb": [3.07, 3.07, 3.12, 3.13]}, "largest_move_of_a_host_atom_Å": 0.46, "the_cell's_moment_μB": 1, "moment_on_the_guest_μB": 0.9, "highest_filled_orbital": {"eV": -0.33, "percent_on_the_guest": 25}, "lowest_empty_orbital": {"eV": 0.98, "percent_on_the_guest": 4}}, "+2": {"is_settled": false, "nearest_atoms_Å": {"Se": [2.64, 2.65, 2.66, 2.67], "Pb": [2.99, 3.03, 3.06, 3.11]}, "largest_move_of_a_host_atom_Å": 0.39, "the_cell's_moment_μB": 2, "moment_on_the_guest_μB": 1.63, "highest_filled_orbital": {"eV": 0.06, "percent_on_the_guest": 59}, "lowest_empty_orbital": {"eV": 0.99, "percent_on_the_guest": 4}}}}, "DD-RSH-CAM": {"moments_and_shares": "Hirshfeld's and Voronoi's, in our DFT code", "by_charge": {"+3": {"is_settled": false, "nearest_atoms_Å": {"Se": [2.52, 2.52, 2.54, 2.54], "Pb": [3.06, 3.07, 3.12, 3.13]}, "largest_move_of_a_host_atom_Å": 0.46, "the_cell's_moment_μB": 1, "moment_on_the_guest_μB": 0.93, "highest_filled_orbital": {"eV": -0.45, "percent_on_the_guest": 3}, "lowest_empty_orbital": {"eV": 0.8, "percent_on_the_guest": 3}}, "+2": {"is_settled": false, "nearest_atoms_Å": {"Se": [2.65, 2.67, 2.67, 2.67], "Pb": [3.03, 3.04, 3.05, 3.08]}, "largest_move_of_a_host_atom_Å": 0.4, "the_cell's_moment_μB": 2, "moment_on_the_guest_μB": 1.67, "highest_filled_orbital": {"eV": -0.28, "percent_on_the_guest": 47}, "lowest_empty_orbital": {"eV": 0.81, "percent_on_the_guest": 3}}}}}, "structure": {"host": {"relaxed_in": "r²SCAN+rVV10", "relaxed_by": "our DFT code", "cell": {"a": 6.141}, "sites": [["Pb", "4a", 0, 0, 0], ["Se", "4b", 0.5, 0.5, 0.5]], "starting_structure": "a measured one from the Crystallography Open Database"}, "defect_in_r²SCAN+rVV10": {"supercell_vectors_Å": [[9.211, 0.0, -9.211], [0.0, 9.211, -9.211], [9.211, 9.211, 0.0]], "the_16_nearest_atoms_from_the_guest_by_charge_Å": {"+4": [["Se", -1.43, -1.34, -1.44], ["Se", 1.44, -1.34, 1.44], ["Se", -1.42, 1.42, 1.42], ["Se", 1.42, 1.42, -1.42], ["Pb", -1.79, -1.82, 1.78], ["Pb", 1.78, -1.82, -1.79], ["Pb", -1.81, 1.83, -1.8], ["Pb", 1.81, 1.84, 1.8], ["Pb", 1.53, 4.62, -1.53], ["Pb", -1.53, 4.62, 1.53], ["Se", -4.64, -1.51, 1.53], ["Se", -1.53, -1.52, 4.64], ["Pb", -1.55, 1.55, 4.63], ["Se", 1.53, -1.51, -4.65], ["Se", 4.64, -1.51, -1.54], ["Pb", 4.63, 1.55, -1.55]], "+3": [["Se", 1.48, -1.4, 1.48], ["Se", 1.45, 1.44, -1.47], ["Se", -1.48, 1.44, 1.45], ["Se", -1.51, -1.39, -1.49], ["Pb", 1.76, 1.8, 1.76], ["Pb", 1.76, -1.83, -1.78], ["Pb", -1.79, 1.79, -1.78], ["Pb", -1.79, -1.82, 1.76], ["Pb", -1.55, 4.57, 1.52], ["Pb", 1.52, 4.57, -1.54], ["Pb", 4.58, 1.52, -1.56], ["Pb", -1.56, 1.52, 4.59], ["Pb", 1.54, 1.52, -4.61], ["Pb", -4.61, 1.52, 1.54], ["Pb", 1.55, -4.61, 1.55], ["Pb", 4.61, -1.57, 1.55]], "+2": [["Se", -1.46, 1.38, 1.42], ["Se", 1.59, 1.22, -1.64], ["Se", 1.58, -1.65, 1.31], ["Se", -1.37, -1.63, -1.61], ["Pb", 1.9, 1.56, 1.68], ["Pb", -1.72, 1.53, -1.95], ["Pb", -1.65, -2.01, 1.59], ["Pb", 1.82, -1.94, -1.86], ["Pb", -1.46, 4.45, 1.4], ["Pb", -1.45, 1.34, 4.53], ["Pb", 1.61, 4.36, -1.67], ["Se", 1.63, 4.47, 1.4], ["Pb", -4.57, 1.34, 1.39], ["Se", -1.45, 4.46, -1.68], ["Se", 1.61, 1.31, 4.54], ["Se", -1.44, -1.74, 4.49]]}}}, "notes": {"on all the methods": ["Charges from +4 to +2 were calculated, in a supercell of 54 atoms whose images lie 13.0 Å apart. There, at one mean-value k-point, away from Γ, VASP relaxed 58 defect structures with PBEsol, and then, with r²SCAN+rVV10, the best at each charge that the defect held. A relaxation stops, often at its first step in the second functional, once it is predicted to gain under 4 meV more in the first or 8 meV in the second (16 after its first step), and that gain is counted. One that runs out of steps may have up to 50 meV left. The size correction (after Kumagai and Oba) uses a static permittivity of over 200. Of the structures in PBEsol, 48 began from random places, at charges of +4, +3 and +2. An earlier best structure at each such charge was also relaxed further in PBEsol, towards a tolerance of 0.2 meV. Where PBEsol left other forms near the best there, the lowest few were relaxed in r²SCAN+rVV10 too. That stage found no clearly lower state that is counted. Since the first supercell's size can decide between close structures, one more of them, at a charge of +3, was relaxed in r²SCAN+rVV10 in a larger one too. No clearly lower state came of that.", "Only its likeliest places and some random ones were calculated, so a lower one may have been missed.", "A guest that takes a host atom's site, and leaves that atom between the others, can count as this defect too, but the search often misses such forms. The values aren't compared with those of the two as separate defects, which may cost less.", "Only the nearest neighbours are listed, so longer bonds may be left out.", "Every value leaves out spin–orbit coupling, which in r²SCAN+rVV10 narrows the host's gap by 0.54 eV (95%).", "The host was relaxed with its symmetry kept. On a coarser k-mesh that both codes took, VASP's gap with the supercell's PAW files differs from our DFT code's in HSE06 by +0.020 eV (+2.7%), and in DD-RSH-CAM by +0.061 eV (+11.4%). The conduction-band bottom is set by our DFT code's gap, so depths below it from VASP's cells would change by as much against VASP's own.", "DD-RSH-CAM's share of exact exchange comes from the electronic permittivity in r²SCAN, and wasn't made self-consistent. Fitted to the screening in the random-phase approximation on r²SCAN's bands, its inverse range is 1.19 Å⁻¹.", "Spin–orbit coupling closes the host's gap in r²SCAN, or nearly does, and may invert its bands, so that gap's change may understate how far the edges move.", "The search can still miss a lower structure. In 91 settled defects of a random sample, twelve further random starting structures at each charge that they held lowered the least energy at some Fermi level by over 0.1 eV in 11, in r²SCAN's first supercell. The median of those falls was 0.4 eV (17% of the gap), and the largest 1.9 eV. Counting unstable charges too, 27 of 424 states fell by over 0.1 eV. This record's search had one more round than was tested there, and how often that still misses a structure wasn't measured.", "To scale any error here, 0.1 eV is 14% of this crystal's gap in HSE06. The tests and other runs of ours that the methods' notes cite mostly used earlier builds of the programs."], "on r²SCAN+rVV10": ["Aligned by the mean electrostatic potential, HSE06's valence-band top lies 0.12 eV below r²SCAN+rVV10's, and its conduction-band bottom 0.03 eV above r²SCAN+rVV10's, whose gap is 0.57 eV with the supercell's settings. Unless it is said below, a deep level stays put while those edges move, so its depth changes by that edge's shift.", "With r²SCAN+rVV10, VASP also relaxed the states that are stable or nearly so in a larger supercell, of 128 atoms whose images lie 17.4 Å apart, and corrected them likewise. That changed their energies by −0.05 eV at +4, −0.03 eV at +3 and 0.00 eV at +2. In that cell they and the perfect crystal were last relaxed with four k-points in place of one, which by itself changed their energies by up to 0.01 eV. The results include those changes, while the structures and the relaxation that follows a capture are the first cell's. Any other charge takes the change of the nearest one that was repeated. Counting from the valence-band top, the first cell alone gave (+4/+3) at 0.52 eV; (+3/+2) at 0.69 eV; (+2/+1) not settled; (+1/0) not settled.", "The level (+2/+1) isn't given: a further electron may well be held like the one before it, but this method can't show how deeply. It isn't known whether the defect can turn negative.", "At a charge of +4, it has 4 Se at 2.45 Å. At a charge of +3, with one unpaired electron and 89% of the atoms' spin on one Ti, it has 4 Se at 2.52 Å. At a charge of +2, with two unpaired electrons and 76% of the atoms' spin on one Ti, it has 4 Se at 2.46 to 2.67 Å and 1 Pb at 2.98 Å.", "From its element at 0 K, whatever else that would form, it costs 1.45 eV less.", "At a charge of +3 the defect can capture a hole from the valence-band top, which frees 0.54 eV. The atoms then move, by 3.0 amu^½ Å in mass-weighted distance, and give 0.24 eV to phonons, so the emission peaks at 0.30 eV. Of that relaxation, 0.06 eV is the correction for the cell's size, mostly for the ions' polarisation beyond it. The motion and its forces are only those within the cell. By the forces that set off that motion, the phonons' mean energy is 18 meV, and so the Huang–Rhys factor is 13. That makes the band 0.15 eV wide at half its height in the cold, and 0.27 eV at 300 K. The two states' parabolas cross 0.09 eV up, which is the classical barrier to capture without light. Any error in HSE06's gap passes into these energies. Stiff modes rule the phonons' mean energy, so the Huang–Rhys factor is a lower bound. This isn't the light of a transition within Ti's own d or f shells, which wasn't calculated. In our tests of an earlier version of this method in GaN, emission peaks were 0.15 to 0.9 eV too low, or 4 to 26% of its gap.", "Where Ti has a partly filled d or f shell, its levels are less sure, since r²SCAN misplaces such a shell.", "Whether a charge more negative than +1 is stable isn't known, since that turns on an energy that this method can't give.", "These numbers aren't settled, and are only for information. With the Fermi level at the valence-band top, the formation energy came out at 1.75 eV or less at a charge of +1 and 2.46 eV or less at 0. A bound isn't a run's energy, but that of the next charge with a weakly bound carrier added.", "With the Fermi level less than 0.05 eV above the valence-band top its energy is below zero, so it would form until it had pushed the Fermi level back.", "The charge +3 is stable by only 0.09 eV, which is within this method's error, so it may not be stable at all.", "The chemical potentials rest on energies at 0 K in r²SCAN+rVV10, by our DFT code, of the elements, the host and any competing phases, each relaxed within its symmetry and searched for lower magnetic states in small cells. Those phases were picked from lists of known and predicted crystals by earlier calculations and learned potentials' estimates, so one may have been missed. Unmeasured cells that seem to be only the host with a little of the guest weren't counted.", "The potentials depend on a compound of which our lists have no measured structure. If it isn't really so stable, the defect would usually cost less."], "on HSE06": ["Our DFT code then relaxed the perfect cell and four of the defect's structures in HSE06, on the same lattice but without dispersion forces. The perfect cell's atoms hardly moved. The valence-band top is the perfect cell's highest level, moved by HSE06's step from its k-point to the true top, and the gap of 0.7 eV is HSE06's by our DFT code.", "At each structure's end our DFT code searched for a lower electronic state, with the net spin free. The atoms were held in that search, so it can miss a state that is lower only once they have moved. At a charge of +2 the state that counts is that search's, with two unpaired electrons, and lies 0.55 eV below the state with no net spin from which the search began, which is part of its gain on relaxing.", "With r²SCAN+rVV10, VASP also relaxed the states that are stable or nearly so in a larger supercell, of 128 atoms whose images lie 17.4 Å apart, and corrected them likewise. That changed their energies by −0.05 eV at +4, −0.03 eV at +3 and 0.00 eV at +2. In that cell they and the perfect crystal were last relaxed with four k-points in place of one, which by itself changed their energies by up to 0.01 eV. HSE06 wasn't run in that cell, and its energies at those charges are given the same changes. Any other charge takes the change of the nearest one that was repeated.", "As the Fermi level rises through the gap, the defect's charge seems to go from +4 to +3, then +2, then +1, then 0. (+4/+3) lies 0.27 eV above the valence-band top and 0.45 eV below the conduction-band bottom. (+3/+2) lies 0.70 eV above the valence-band top and 0.02 eV below the conduction-band bottom. (+2/+1) isn't settled: at a charge of +1, a further electron may well be held like the one before it, but this method can't show by how much. (+1/0) isn't settled: at a charge of +1, a further electron may well be held like the one before it, but this method can't show by how much. It isn't known whether the defect can turn negative.", "Counting from the valence-band top, the study from r²SCAN+rVV10's energies, in the same gap, has (+4/+3) at 0.54 eV; (+3/+2) at 0.71 eV; (+2/+1) not settled; (+1/0) not settled. Not all of that study's levels are settled.", "At a charge of +4, it has 4 Se at 2.42 Å. At a charge of +3, with one unpaired electron and 86% of the atoms' spin on one Ti, it has 4 Se at 2.52 Å. At a charge of +2, with two unpaired electrons and 80% of the atoms' spin on one Ti, it has 4 Se at 2.64 to 2.67 Å and 4 Pb at 2.99 to 3.11 Å.", "The defect's own relaxation in HSE06 gained 0.03 eV at +4, 0.04 eV at +3 and 0.57 eV at +2.", "At a charge of +4 the defect can capture an electron from the conduction-band bottom, which frees 0.45 eV. The atoms then move, by 3.4 amu^½ Å in mass-weighted distance, and give 0.38 eV to phonons, so the emission peaks at 0.07 eV. Of that relaxation, 0.12 eV is the correction for the cell's size, mostly for the ions' polarisation beyond it. The motion and its forces are only those within the cell. By the forces that set off that motion, the phonons' mean energy is 20 meV, and so the Huang–Rhys factor is 19. That makes the band 0.20 eV wide at half its height in the cold, and 0.34 eV at 300 K. The two states' parabolas cross 0.00 eV up, which is the classical barrier to capture without light. Any error in HSE06's gap passes into these energies. Stiff modes rule the phonons' mean energy, so the Huang–Rhys factor is a lower bound. This isn't the light of a transition within Ti's own d or f shells, which wasn't calculated. By these energies so much of what the capture frees goes to phonons that it would hardly give light, so its peak and width are only for information. This hybrid's light, as it's calculated here, wasn't checked against measurement.", "Where Ti has a partly filled d or f shell, its levels are less sure, since its starting structures and spins come from semilocal functionals, and a hybrid too can misplace such a shell. That near the valence-band top, and at so high a charge, (+4/+3) may not lie in the gap at all, given the error of the correction for the cell's size."], "on DD-RSH-CAM": ["Our DFT code then relaxed the perfect cell and five of the defect's structures in DD-RSH-CAM, on the same lattice but without dispersion forces. The perfect cell's atoms hardly moved. The valence-band top is the perfect cell's highest level, moved by DD-RSH-CAM's step from its k-point to the true top, and the gap of 0.5 eV is DD-RSH-CAM's by our DFT code. DD-RSH-CAM's share of exact exchange falls from 100% at short range to 6% at long range, which is the inverse of the crystal's electronic permittivity, and is half way between at 0.4 Å.", "At each structure's end our DFT code searched for a lower electronic state, with the net spin free. The atoms were held in that search, so it can miss a state that is lower only once they have moved. For the states that count it found none more than 0.03 eV lower.", "At a charge of +2 the defect was also relaxed from the structure and spin that it has in HSE06, which gave the state that counts, whose gain on relaxing is from there.", "With r²SCAN+rVV10, VASP also relaxed the states that are stable or nearly so in a larger supercell, of 128 atoms whose images lie 17.4 Å apart, and corrected them likewise. That changed their energies by −0.05 eV at +4, −0.03 eV at +3 and 0.00 eV at +2. In that cell they and the perfect crystal were last relaxed with four k-points in place of one, which by itself changed their energies by up to 0.01 eV. DD-RSH-CAM wasn't run in that cell, and its energies at those charges are given the same changes. Any other charge takes the change of the nearest one that was repeated.", "As the Fermi level rises through the gap, the defect's charge seems to go from +3 to +2, then +1, then 0. (+3/+2) lies 0.49 eV above the valence-band top and 0.04 eV below the conduction-band bottom. (+2/+1) isn't settled: at a charge of +1, a further electron may well be held like the one before it, but this method can't show by how much. (+1/0) isn't settled: at a charge of +1, a further electron may well be held like the one before it, but this method can't show by how much. It isn't known whether the defect can turn negative.", "Counting from the valence-band top, the study from r²SCAN+rVV10's energies, in HSE06's gap of 0.7 eV, has (+4/+3) at 0.54 eV; (+3/+2) at 0.71 eV; (+2/+1) not settled; (+1/0) not settled. That puts (+4/+3) 0.18 eV and (+3/+2) 0.01 eV below HSE06's conduction-band bottom. Not all of that study's levels are settled.", "At a charge of +3, with one unpaired electron and 88% of the atoms' spin on one Ti, it has 4 Se at 2.53 Å and 2 Pb at 3.06 Å. At a charge of +2, with two unpaired electrons and 82% of the atoms' spin on one Ti, it has 4 Se at 2.66 Å and 4 Pb at 3.03 to 3.08 Å.", "The defect's own relaxation in DD-RSH-CAM gained 0.01 eV at +4, 0.04 eV at +3 and 0.02 eV at +2.", "Where Ti has a partly filled d or f shell, its levels are less sure, since its starting structures and spins come from semilocal functionals, and a hybrid too can misplace such a shell."]}, "run_times": ["HSE06 single point, with a search for lower states, in our DFT code, 2 runs (54 to 55 atoms): 607 to 1,837 s each on 8 vCPUs (AMD EPYC, Intel Xeon).", "HSE06 relaxation, with a search for lower states, in our DFT code, 6 runs (54 to 55 atoms): 148 to 4,478 s each on 8 vCPUs (AMD EPYC, Intel Xeon).", "HSE06 band edges of the host in our DFT code (2 atoms): 20 s on 16 vCPUs (Intel Xeon).", "DD-RSH-CAM single point, with a search for lower states, in our DFT code (54 atoms): 365 s on 8 vCPUs (AMD EPYC).", "DD-RSH-CAM relaxation, with a search for lower states, in our DFT code, 6 runs (54 to 55 atoms): 186 to 2,403 s each on 8 vCPUs (AMD EPYC, Intel Xeon).", "DD-RSH-CAM band edges of the host in our DFT code (2 atoms): 16 s on 16 vCPUs (Intel Xeon).", "HSE06 single point of a reference in our DFT code (2 atoms): 21 s on 8 vCPUs (AMD EPYC).", "r²SCAN+rVV10 single point, with a search for lower states, in our DFT code, 4 runs (54 to 55 atoms): 60 to 247 s each on 8 vCPUs (AMD EPYC, Intel Xeon).", "r²SCAN+rVV10 single point of a reference in our DFT code (2 atoms): 7 s on 8 vCPUs (AMD EPYC).", "G₀W₀ of the host in our DFT code (2 atoms): 42 s on 16 vCPUs (Intel Xeon).", "G₀W₀ of a doped supercell in our DFT code (55 atoms): 95 s on 16 vCPUs (AMD EPYC)."]}